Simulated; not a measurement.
{"formula": "Ti3VN4", "space_group": "Pm-3m", "property": "dilute substitutional solute", "of": {"solute": "Cu"}, "method": {"name": "r²SCAN supercell, relaxed in a fixed cell and corrected for its strain", "program": "dft", "known_error": "In pure non-magnetic metals, plain r²SCAN missed 22 measured heats of solution by 0.13 eV on average and up to 0.5, 32 changes of volume by 0.6 Å³ and up to 3.8, with transition metals' the worst, and 18 bindings with a vacancy by 0.07 eV and up to 0.2, and all three heats at saturation were 0.3 to 0.7 eV too high; no compound was checked; no magnet was checked in this functional."}, "notes": ["One atom of Cu took the place of one of V or Ti or N in an antiferromagnetic supercell of 96 atoms that repeats every 10.3 Å, and the atoms were relaxed in the fixed cell. Each of four unlike sites was calculated.", "No site between the atoms was calculated. Each relaxation kept its starting symmetry, so a lower form with less would have been missed. Zero-point motion and the entropy of vibrations are left out.", "An element's sites are numbered in the order in which the structure lists them.", "The remaining notes are on the crystal's structure and ground state.", "r²SCAN can give a metal moments that are too large, or that the real one lacks, and can choose the wrong order."], "values": {"replaces": "V", "heat_of_solution_from_its_element_eV": 1.62, "chemical_potential_of_the_replaced_atom_for_that_heat_from_its_element_eV": -1.68, "heat_of_solution_at_saturation_eV": 1.62, "change_of_volume_Å3_per_solute_atom": 0.2}, "structure": {"cell": {"a": 4.22}, "sites": [["Ti", "3c", 0, 0.5, 0.5], ["V", "1a", 0, 0, 0], ["N", "1b", 0.5, 0.5, 0.5], ["N", "3d", 0.5, 0, 0]], "relaxed_in": "r²SCAN", "starting_structure": "an ordered model of a disordered alloy, made by putting other elements into a structure from the Materials Project or the Crystallography Open Database and relaxing it with the learned potential PET-OMat"}, "ground_state": {"method": "r²SCAN", "program": "dft", "energy_above_hull_meV_per_atom": 1, "magnetic_order": "antiferromagnetic"}, "notes_on_the_results": {"notes": ["Its heat of solution on V is 1.62 eV, counted from fcc Cu (space group Fm-3m). That is for the growth of the host that favours the solute most, with a chemical potential, counted from the element at 0 K, of −1.68 eV for V, in equilibrium with N₂ gas at 1000 K and 1 bar and solid TiN from the Materials Project. It would be 2.01 eV on Ti, 4.25 eV on N2 and 4.27 eV on N1, in the growth that favours each. So those differences aren't site preferences. In a growth in which the host is poorest in V, the Cu prefers the site of V to that of Ti by 0.39 eV. In a growth in which the host is poorest in Ti, the Cu prefers the site of V to that of Ti by 0.39 eV. In a growth in which the host is poorest in N, the Cu prefers the site of V to that of Ti by 0.39 eV. None of the compounds of Cu that were calculated would form first in that growth, so the heat at saturation is the same. The higher that is, the less dissolves.", "Relaxing moves the nearest atoms: 6 N by 0.06 Å outwards on average. By the cell's stress and the host's bulk modulus, each atom of Cu would hardly change the crystal's volume, by 0.2 Å³. The Cu itself has next to no moment. The cell has a net moment of 2.23 μB."]}, "run_times": {"this_property": ["Choice of a supercell: 2 s on 16 vCPUs (AMD EPYC).", "r²SCAN single point, 14 runs (spin-polarised): from 32 s (16 atoms, 1,152 k-points) to 11 min (96 atoms, 192 k-points) on 16 vCPUs (AMD EPYC), summing to 45 min.", "r²SCAN single point (96 atoms, 192 k-points, spin-polarised): 11 min on 32 vCPUs (AMD EPYC).", "r²SCAN relaxation in a fixed cell, 8 runs (96 atoms, 3×3×3 k-mesh, spin-polarised): from 1.9 min (4 steps) to 6.1 min (7 steps) on 16 vCPUs (AMD EPYC), summing to 28 min.", "Together these used 25 vCPU-hours.", "Its runs, timed or not, include those on the perfect crystal, but not any shared ones behind its elements' energies and its competing phases."]}}